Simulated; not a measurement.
{"formula": "AgScSeS", "space_group": "Cm", "property": "orbital make-up of the electronic states", "method": {"name": "r²SCAN, with Löwdin's projections of the states", "program": "our DFT code", "known_error": "In our tests on 61 crystals, our DFT code and VASP agreed within 0.05 eV on a centre and 1 point on a share nine times in ten, but another choice of orbitals often changes a share by 10 to 60% of itself, and typically moves a centre by 0.1 eV, or by 0.3 for an early metal's d and 0.7 for a metal's p."}, "notes": ["Our DFT code projects the states on free atoms' orbitals, made orthogonal by Löwdin's method, and our own script averages over energy, so counts and shares are approximate.", "A shell's centre is the mean energy of the middle 80% of its filled states, over all its element's atoms, and its marks are the means around their 10% and 90% points. Its count includes its share of the bonds, so a formally empty shell has one too.", "Energies are from the valence-band top, and states are counted down to −12 eV, or −17 for Sc 3d, Se 4p and S 3p. A shell may have gaps between its marks, so its centre is a mean and needn't be a level. Weight in a distant band can pull a mark far out, and the centre too.", "The shares of the highest filled and the lowest empty state are means over any states that are degenerate with them. Those within 0.3 eV can differ, since a flatter band nearby can outweigh that state.", "The rest of the states lies in shells that aren't named, such as most elements' outer s, or in no orbital, as between the atoms. Most metals' empty p shells aren't projected on, so their neighbours' counts and shares take in part of that weight.", "The d shell of Sc is wide enough to take in part of the neighbours' states, so its weight in the filled states can be too high.", "These states are calculated without spin–orbit coupling, which would split Se 4p.", "The remaining notes are on the crystal's structure and ground state.", "r²SCAN puts Cu's and Ag's filled d levels too high, so such a compound's gap is typically 0.6 to 1.1 eV too narrow, and can close."], "values": {"filled_shells": {"Ag 4d": {"electrons_per_atom": 9.8, "centre_eV": -3.55, "lower_mark_eV": -4.6, "upper_mark_eV": -1.8}, "Sc 3d": {"electrons_per_atom": 1.6, "centre_eV": null, "lower_mark_eV": null, "upper_mark_eV": -1.1}, "Se 4p": {"electrons_per_atom": 4.8, "centre_eV": -2.8, "lower_mark_eV": -4.8, "upper_mark_eV": -0.9}, "S 3p": {"electrons_per_atom": 4.9, "centre_eV": -3.25, "lower_mark_eV": -5.0, "upper_mark_eV": -1.2}}, "shares_within_0.3_eV_of_the_valence_band_top_percent": {"Se 4p": 45, "S 3p": 31, "Ag 4d": 18, "Sc 3d": 4, "the rest": 2}, "shares_within_0.3_eV_of_the_conduction_band_bottom_percent": {"Sc 3d": 75, "S 3p": 5, "Se 4p": 4, "Ag 4d": 2, "the rest": 14}, "shares_of_the_highest_filled_state_percent": {"Se 4p": 54, "S 3p": 29, "Ag 4d": 15, "Sc 3d": 1, "the rest": 1}, "shares_of_the_lowest_empty_state_percent": {"Sc 3d": 81, "S 3p": 7, "Ag 4d": 1, "Se 4p": 1, "the rest": 11}}, "structure": {"cell": {"a": 6.68, "b": 3.797, "c": 6.596, "beta": 95.66}, "sites": [["Ag", "2a", 0, 0, 0], ["Sc", "2a", 0.0707, 0, 0.5129], ["Se", "2a", 0.7131, 0, 0.2711], ["S", "2a", 0.4201, 0, 0.7208]], "relaxed_in": "r²SCAN", "starting_structure": "a calculated one from the Alexandria database"}, "ground_state": {"method": "r²SCAN", "program": "our DFT code", "energy_above_hull_meV_per_atom": 29, "magnetic_order": "none"}, "notes_on_the_results": {"notes": ["Part of Sc 3d lies far down, among the s bands, which pull its lower mark down to −9.2 eV, and can pull its centre too, which comes out at −3.06 eV, so neither is given as a value."]}, "run_times": {"this_property": ["Our DFT code, r²SCAN single point with density of states (4 atoms, 256 k-points, 2,601-point k-mesh for the density of states): 16 s on 16 vCPUs (AMD EPYC)."]}}